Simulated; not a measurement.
{"formula": "URhGe", "space_group": "Pnma", "property": "electric field gradients and quadrupole couplings", "method": {"name": "r²SCAN", "program": "dft", "known_error": "In our tests on 74 crystals, none a known magnet or with a U, 83 quadrupole couplings lay typically 10% from the measured ones, but small ones can be far off, and in four salts with nearly degenerate d orbitals Fe's Mössbauer splittings were mostly 1.6 to 3 times too large."}, "notes": ["The gradients are for atoms at rest. Vzz is the tensor's principal value of largest size. A coupling is the size of eQVzz/h, for the isotope's tabulated quadrupole moment Q (Stone, IAEA, INDC(NDS)-0833, 2021).", "Spin–orbit coupling is left out, which can move the gradients at and beside U. In our tests it moved some heavy elements' by next to nothing, and Bi's in Bi₂Se₃ by over half.", "The remaining notes are on the crystal's structure and ground state.", "A partly filled 5f shell has several states in r²SCAN, and a calculation can end in one that is up to 0.1 eV per atom above the lowest, with another gap and another ranking of the magnetic orders. In our tests, r²SCAN's volumes for metals with moments on uranium ran from 4% too small to 7% too large.", "DFT can miss strong correlation in the 5f bands of uranium, so the real states at the Fermi level may be quite different.", "r²SCAN can give a metal moments that are too large, or that the real one lacks, and can choose the wrong order."], "caution": "Some of these results are doubtful; see the notes after them.", "structure": {"cell": {"a": 6.931, "b": 4.469, "c": 7.373}, "sites": [["U", "4c", 0.0136, 0.25, 0.2085], ["Rh", "4c", 0.2857, 0.25, 0.9229], ["Ge", "4c", 0.1905, 0.25, 0.5879]], "relaxed_in": "r²SCAN", "starting_structure": "a calculated one from the Materials Project"}, "values": {"sites": {"U": {"Vzz_1e21_V_per_m2": null}, "Rh": {"Vzz_1e21_V_per_m2": 10.9, "asymmetry": 0.32}, "Ge": {"Vzz_1e21_V_per_m2": 6.92, "asymmetry": 0.0, "Vzz_axis": "towards a neighbouring Rh", "isotope": "73Ge", "quadrupole_coupling_size_MHz": 32.8, "highest_NQR_line_MHz": 5.47}}}, "ground_state": {"method": "r²SCAN", "program": "dft", "energy_above_hull_meV_per_atom": 0, "magnetic_order": "antiferromagnetic"}, "notes_on_the_results": {"notes": ["In 10²¹ V/m², Vzz comes out as −11.4 (asymmetry 0.46) at U. That isn't given as a value, since the f shell may be partly filled, and this calculation can't be relied on for which of its orbitals are filled.", "Among the atoms of Ge, Vzz lies along 2 different directions.", "By Löwdin's projections, Ge's p orbital along the axis of Vzz holds 0.90 electrons, and the two across it 0.97 each on average. These counts move charge from anions to cations, so they compare only between sites with like neighbours, and to about 0.03 electron. In our tests an imbalance of under 0.2 electron followed the gradient poorly.", "At Rh, a coarser mesh of k-points may change the gradient by up to a quarter, or by 0.04 × 10²¹ V/m² where it is small.", "The gradients are those of the magnetic state, whose order, uneven filling of the orbitals or slight distortion can give a site a gradient or an asymmetry that the structure's symmetry forbids. Where it makes a site's atoms differ, the largest is given. Vzz runs from +6.44 to +6.92 at Ge, from −11.4 to −8.3 at U and from +9.5 to +10.9 at Rh. An NQR line leaves out the hyperfine field of that order, which would split it.", "The remaining notes are on the crystal's structure and ground state.", "The ground state's moments on uranium are the spins alone, without the orbital moments that spin–orbit coupling brings. The real moments on uranium, and their order, may be quite different, and in many such metals they vanish.", "In its magnetic order, a distortion strains the crystal by up to 0.4% and shifts atoms by up to 0.02 Å, which is averaged out in the structure that is given."]}, "run_times": {"this_property": ["r²SCAN single point with electric field gradients, 2 runs (24 atoms, spin-polarised): 2.7 min (192 k-points) and 4.8 min (400 k-points) on 16 vCPUs (AMD EPYC).", "r²SCAN single point (24 atoms, 192 k-points, spin-polarised): 3.1 min on 16 vCPUs (AMD EPYC).", "Together these used 2.8 vCPU-hours."]}}